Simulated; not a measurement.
{"material": "amorphous SiO₂/largely crystalline HfO₂ with an oxide layer of 75% Ca and 25% Li", "family": "dipole layers between amorphous silica and largely crystalline hafnia", "design": {"dopant": "Ca", "codopant": "Li", "share": 25}, "added_cations_1e14_per_cm2": {"Ca": 5.44, "Li": 1.81}, "method": "Learned potentials made this structure. NEP89 quenched the two films, and PET-MAD relaxed them, and then, with every mass set to 25 u, melted the middle of the stack at 5000 K, held it at 3200 K for 4.5 ps, cooled it to 1400 K in 9 ps and then to 100 K, and relaxed it. r²SCAN at 500 eV (PAW, Γ point, dipole correction) then relaxed it for up to 12 steps, towards 0.12 eV/Å. Atoms tagged 0 stayed where the potentials put them, and those tagged 2 moved as one body. The undoped stacks' and crystalline oxides' values were calculated beforehand in the DFT code, with the same PAW files. A threshold shift is the vacuum step of a blank, which is the same stack with a layer of HfO₂, less this stack's.", "check_against_measurements": "This method missed its check: for six elements, differences between mean shifts were 0.32 V off, where 0.25 was allowed and predicting no change gives 0.44. That supports a large change's direction, and not its size. The other quantities are unchecked. No measured shift was compared for Ca. No measured shift was compared for Li.", "limits": "There is no silicon channel, gate metal or fixed charge, and the layer was put at the interface by hand. The potentials have no explicit long-range electrostatics. PET-MAD's energies favour large dipoles more than r²SCAN's do, so it probably exaggerates differences between layers. The slab's free faces can set its gap. The melt's height is fixed by an assumed volume for each oxide, which the added thickness mostly repeats.", "note": "This is one small glass. Its step scatters from glass to glass by 0.6 to 1.2 V, depending on the layer, so only the mean of many is a prediction. A state's shares are as the DFT code divides it among the atoms, and another division would give other shares.", "zero_of_the_shifts": "The blank only adds HfO₂ to HfO₂, which should shift nothing, yet its vacuum step lies 0.26 ± 0.05 V from that of the stack with no layer, for an unknown cause. So the zero of these shifts is unsure by about that much, and those from the blank were mostly more negative than the measured ones.", "threshold_shift_of_all_cells_V": {"mean": -0.834, "standard_error": 0.082, "cells": 124, "mean_from_the_stack_with_no_layer": -0.563}, "r2SCAN": {"vacuum_step_hafnia_less_silica_eV": -1.149, "slab_gap_eV": 3.862, "highest_filled_state_shares": {"O": 0.93, "Si": 0.05, "Hf": 0.0, "Li": 0.02, "Ca": 0.0}, "lowest_empty_state_shares": {"O": 0.39, "Si": 0.0, "Hf": 0.61, "Li": 0.0, "Ca": 0.0}, "threshold_shift_V": 0.142, "largest_force_left_eV_per_angstrom": 0.07, "dopants": {"Ca": {"effective_coordination_number": 4.55, "oxygen_bond_angstrom": 2.324, "share_of_its_oxygens_on_Si": 0.5, "share_of_its_oxygens_on_Hf": 0.55}, "Li": {"effective_coordination_number": 3.05, "oxygen_bond_angstrom": 1.882, "share_of_its_oxygens_on_Si": 0.57, "share_of_its_oxygens_on_Hf": 0.57}}, "Si_O_Si_bridges": 42, "oxygens_on_one_Si": 12, "O_O_bonds": 0}, "structure_from_the_learned_potentials": {"cell_angstrom": [10.5, 10.5, 28.0], "elements": "O Si O Si O O O O O O Si O Si O O O O Si O Si O O O Si O O Si O O O O Si Si Si O O Si O Si O O O O O O O Si Si Si O Si O Si Si O Si O O O O Si O Si Si O O O O O O Si O O Hf O O Hf Hf Hf Hf O Hf O O Hf O Hf Hf Hf Hf O Hf O O O Hf O O Hf Hf O O O O O O O O O O O Hf Hf O O O O O Hf O Hf Hf O Hf Hf O O O Hf O O O O O O O Hf O O O O O O O O Li Ca O Ca O O Li O Ca O Ca Ca O Ca", "tags": "011100111010010010100100011001100000111000110001110100000111101111111011211212222112122221111221122112222122121211212221211211122221121111121211111111111111111", "positions_angstrom": [[3.092, 1.121, 7.485], [9.43, 9.07, 11.007], [5.374, 6.157, 9.565], [4.399, 9.884, 11.253], [2.183, 6.984, 5.694], [3.866, 6.94, 7.734], [2.204, 2.3, 9.385], [9.798, 8.458, 9.54], [4.223, 0.824, 10.488], [9.058, 6.115, 8.403], [1.664, 10.369, 11.227], [5.565, 9.463, 7.326], [1.804, 0.98, 8.45], [0.266, 6.34, 10.569], [3.583, 2.873, 5.671], [0.832, 9.074, 6.332], [1.976, 1.394, 11.728], [8.568, 6.41, 6.893], [1.728, 10.301, 9.582], [7.041, 9.083, 7.888], [3.903, 4.361, 7.968], [9.24, 7.849, 12.069], [1.005, 6.893, 8.005], [4.42, 4.039, 6.454], [9.868, 6.897, 6.003], [4.626, 8.575, 10.361], [7.214, 0.23, 12.288], [9.535, 0.22, 5.324], [8.294, 2.97, 7.953], [9.301, 2.79, 12.875], [2.92, 9.562, 11.893], [8.001, 0.454, 5.857], [0.483, 0.132, 6.059], [3.167, 1.306, 5.88], [6.786, 10.088, 5.119], [8.024, 4.979, 6.27], [3.149, 4.758, 11.606], [6.559, 7.19, 11.645], [8.577, 6.069, 15.347], [7.524, 7.674, 7.134], [7.779, 2.079, 5.678], [0.487, 0.898, 7.506], [6.922, 8.531, 9.388], [9.708, 4.88, 15.485], [7.997, 10.326, 7.386], [5.934, 3.531, 6.66], [3.774, 6.914, 6.09], [9.187, 3.321, 9.268], [3.116, 2.01, 10.724], [1.087, 7.267, 13.002], [7.532, 3.424, 6.602], [3.886, 3.321, 11.202], [3.947, 5.738, 8.841], [5.308, 9.598, 5.73], [4.627, 8.132, 5.378], [0.841, 7.464, 6.481], [4.285, 0.281, 5.312], [7.161, 1.808, 11.876], [5.68, 10.078, 12.272], [0.22, 9.858, 11.711], [8.567, 2.59, 11.471], [4.343, 5.45, 5.626], [10.292, 6.896, 9.143], [5.907, 7.568, 10.249], [9.397, 1.938, 10.221], [9.689, 5.376, 12.825], [1.751, 4.378, 12.294], [2.904, 5.432, 10.057], [0.014, 4.021, 8.897], [1.712, 0.873, 5.247], [10.399, 6.621, 12.148], [8.165, 3.934, 10.576], [3.741, 3.058, 20.874], [4.334, 9.665, 15.735], [2.278, 3.295, 17.186], [8.942, 8.304, 22.829], [1.372, 8.345, 17.66], [10.238, 3.053, 22.457], [2.327, 8.306, 21.356], [4.99, 3.054, 22.459], [6.462, 10.054, 21.067], [6.493, 1.084, 17.371], [7.779, 2.6, 16.97], [8.991, 6.553, 20.871], [9.312, 10.071, 18.613], [8.941, 1.306, 22.829], [10.238, 6.553, 22.457], [10.24, 10.053, 22.458], [7.575, 1.304, 21.353], [0.377, 4.013, 13.821], [2.847, 8.355, 19.189], [3.509, 3.15, 18.726], [4.823, 4.571, 18.328], [8.99, 10.053, 20.872], [3.692, 8.307, 22.832], [6.844, 8.18, 17.213], [5.779, 8.315, 15.443], [3.692, 4.81, 22.833], [2.326, 4.807, 21.357], [3.858, 6.33, 18.742], [5.379, 9.654, 17.71], [0.883, 4.804, 22.879], [3.692, 1.307, 22.831], [8.942, 4.805, 22.83], [1.213, 6.556, 21.068], [2.763, 8.872, 14.824], [8.992, 3.054, 20.871], [6.135, 8.303, 22.877], [10.198, 4.502, 18.278], [6.464, 3.053, 21.068], [0.138, 9.727, 16.866], [4.99, 10.053, 22.458], [1.192, 5.01, 16.849], [7.884, 10.056, 17.107], [6.134, 1.304, 22.88], [7.965, 8.198, 19.027], [1.213, 3.054, 21.07], [1.213, 10.056, 21.069], [7.576, 4.804, 21.354], [10.144, 1.425, 18.437], [2.325, 1.305, 21.357], [9.241, 6.431, 18.718], [0.026, 8.43, 19.132], [7.575, 8.304, 21.354], [3.829, 10.319, 18.862], [2.437, 4.865, 19.293], [4.92, 1.593, 18.523], [3.741, 10.055, 20.873], [4.989, 6.553, 22.457], [6.462, 6.553, 21.066], [3.742, 6.557, 20.873], [7.867, 4.845, 19.243], [7.888, 10.429, 13.705], [0.884, 8.304, 22.881], [1.735, 5.031, 14.962], [2.492, 1.291, 19.249], [8.882, 2.994, 18.675], [7.978, 6.362, 16.966], [0.148, 6.779, 17.252], [0.884, 1.303, 22.881], [9.052, 7.586, 14.973], [6.134, 4.803, 22.879], [5.581, 7.059, 18.171], [2.823, 10.028, 17.158], [8.136, 10.015, 11.129], [6.504, 5.248, 17.964], [6.569, 5.096, 12.304], [7.691, 1.211, 19.228], [7.269, 8.049, 13.632], [2.639, 6.594, 17.145], [5.371, 0.872, 15.678], [1.703, 4.123, 9.085], [7.303, 5.738, 14.393], [0.291, 8.877, 14.346], [4.199, 5.572, 12.486], [8.654, 1.85, 14.857], [2.961, 6.715, 14.065], [0.312, 2.351, 15.0], [1.226, 1.329, 16.811]]}, "structure_after_r2SCAN": {"cell_angstrom": [10.5, 10.5, 28.0], "elements": "O Si O Si O O O O O O Si O Si O O O O Si O Si O O O Si O O Si O O O O Si Si Si O O Si O Si O O O O O O O Si Si Si O Si O Si Si O Si O O O O Si O Si Si O O O O O O Si O O Hf O O Hf Hf Hf Hf O Hf O O Hf O Hf Hf Hf Hf O Hf O O O Hf O O Hf Hf O O O O O O O O O O O Hf Hf O O O O O Hf O Hf Hf O Hf Hf O O O Hf O O O O O O O Hf O O O O O O O O Li Ca O Ca O O Li O Ca O Ca Ca O Ca", "tags": "011100111010010010100100011001100000111000110001110100000111101111111011211212222112122221111221122112222122121211212221211211122221121111121211111111111111111", "positions_angstrom": [[3.092, 1.121, 7.485], [9.488, 9.009, 11.003], [5.408, 6.102, 9.517], [4.412, 9.81, 11.167], [2.183, 6.984, 5.694], [3.866, 6.94, 7.734], [2.204, 2.285, 9.394], [9.843, 8.426, 9.532], [4.246, 0.759, 10.416], [9.058, 6.115, 8.403], [1.702, 10.329, 11.206], [5.565, 9.463, 7.326], [1.804, 0.98, 8.45], [0.295, 6.267, 10.526], [3.583, 2.873, 5.671], [0.832, 9.074, 6.332], [2.045, 1.342, 11.722], [8.568, 6.41, 6.893], [1.73, 10.284, 9.562], [7.041, 9.083, 7.888], [3.903, 4.361, 7.968], [9.313, 7.777, 12.055], [1.005, 6.893, 8.005], [4.42, 4.039, 6.454], [9.868, 6.897, 6.003], [4.617, 8.488, 10.287], [7.218, 0.144, 12.212], [9.535, 0.22, 5.324], [8.294, 2.97, 7.953], [9.278, 2.66, 12.801], [2.951, 9.496, 11.835], [8.001, 0.454, 5.857], [0.483, 0.132, 6.059], [3.167, 1.306, 5.88], [6.786, 10.088, 5.119], [8.024, 4.979, 6.27], [3.179, 4.68, 11.574], [6.589, 7.115, 11.585], [8.57, 5.91, 15.208], [7.524, 7.674, 7.134], [7.779, 2.079, 5.678], [0.487, 0.898, 7.506], [6.934, 8.519, 9.381], [9.676, 4.701, 15.366], [7.997, 10.326, 7.386], [5.934, 3.531, 6.66], [3.774, 6.914, 6.09], [9.217, 3.294, 9.24], [3.164, 1.962, 10.693], [1.147, 7.101, 12.956], [7.532, 3.424, 6.602], [3.961, 3.272, 11.137], [3.947, 5.738, 8.841], [5.308, 9.598, 5.73], [4.627, 8.132, 5.378], [0.841, 7.464, 6.481], [4.285, 0.281, 5.312], [7.149, 1.71, 11.764], [5.701, 9.978, 12.173], [0.267, 9.808, 11.714], [8.56, 2.491, 11.392], [4.343, 5.45, 5.626], [10.305, 6.867, 9.132], [5.927, 7.516, 10.203], [9.436, 1.887, 10.153], [9.717, 5.245, 12.733], [1.78, 4.222, 12.201], [2.924, 5.419, 10.063], [0.028, 4.009, 8.849], [1.712, 0.873, 5.247], [10.438, 6.506, 12.105], [8.184, 3.865, 10.536], [3.611, 2.861, 20.698], [4.26, 9.491, 15.588], [2.197, 3.082, 17.03], [8.812, 8.108, 22.652], [1.258, 8.161, 17.523], [10.108, 2.856, 22.28], [2.197, 8.109, 21.179], [4.86, 2.857, 22.282], [6.332, 9.857, 20.89], [6.394, 0.898, 17.199], [7.66, 2.427, 16.807], [8.861, 6.356, 20.694], [9.198, 9.884, 18.444], [8.811, 1.11, 22.652], [10.108, 6.356, 22.28], [10.11, 9.856, 22.281], [7.445, 1.107, 21.176], [0.379, 3.844, 13.709], [2.737, 8.156, 19.026], [3.419, 2.956, 18.562], [4.708, 4.387, 18.154], [8.86, 9.856, 20.695], [3.562, 8.11, 22.656], [6.742, 7.997, 17.069], [5.71, 8.14, 15.283], [3.562, 4.614, 22.656], [2.196, 4.61, 21.18], [3.746, 6.145, 18.564], [5.298, 9.47, 17.563], [0.752, 4.607, 22.702], [3.562, 1.11, 22.655], [8.812, 4.609, 22.653], [1.083, 6.359, 20.891], [2.695, 8.733, 14.676], [8.862, 2.857, 20.694], [6.005, 8.106, 22.7], [10.076, 4.284, 18.132], [6.334, 2.856, 20.891], [0.052, 9.54, 16.703], [4.86, 9.856, 22.281], [1.118, 4.802, 16.75], [7.789, 9.872, 16.926], [6.004, 1.107, 22.703], [7.852, 8.013, 18.866], [1.083, 2.857, 20.893], [1.083, 9.859, 20.892], [7.446, 4.607, 21.177], [10.02, 1.236, 18.269], [2.195, 1.108, 21.181], [9.114, 6.207, 18.563], [-0.076, 8.289, 18.988], [7.445, 8.108, 21.177], [3.731, 10.134, 18.696], [2.305, 4.686, 19.092], [4.81, 1.404, 18.342], [3.611, 9.858, 20.697], [4.859, 6.356, 22.28], [6.332, 6.357, 20.89], [3.612, 6.36, 20.696], [7.73, 4.645, 19.062], [7.863, 10.339, 13.639], [0.754, 8.107, 22.704], [1.712, 4.821, 14.875], [2.383, 1.095, 19.074], [8.753, 2.8, 18.513], [7.911, 6.195, 16.798], [0.074, 6.561, 17.182], [0.754, 1.106, 22.704], [9.088, 7.411, 14.853], [6.004, 4.606, 22.702], [5.471, 6.86, 17.993], [2.735, 9.835, 17.005], [8.194, 9.947, 11.095], [6.383, 5.055, 17.748], [6.554, 4.996, 12.197], [7.564, 1.014, 19.053], [7.29, 7.95, 13.556], [2.567, 6.433, 16.943], [5.266, 0.698, 15.518], [1.709, 4.112, 9.118], [7.306, 5.605, 14.241], [0.312, 8.76, 14.216], [4.207, 5.481, 12.486], [8.641, 1.712, 14.774], [2.974, 6.529, 14.123], [0.29, 2.188, 14.899], [1.162, 1.126, 16.694]]}, "run_times": ["melt and quench of 2 cells with the learned potential PET-MAD, 64 runs (159 atoms): 1,928 to 5,851 s each on 4 vCPUs (AMD EPYC, Intel Xeon).", "r²SCAN relaxation, 124 runs (159 atoms): 124 to 1,254 s each on 16 vCPUs (AMD EPYC, Intel Xeon).", "HSE06 single point, 4 runs (159 atoms): 362 to 1,818 s each on 16 vCPUs (AMD EPYC, Intel Xeon)."]}